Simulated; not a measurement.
{"formula": "Sc4Ag2InGa", "space_group": "R-3m", "property": "plasma frequency and Fermi velocity", "method": {"name": "r²SCAN", "program": "The DFT code and BoltzTraP2 26.3.1", "known_error": "In our tests on 28 metals, its plasma frequencies missed the measured ones by 13% in the median and were mostly too high, most of all in the magnets Fe and FeSn, at 1.7 and 2.6 times the measured."}, "notes": ["BoltzTraP2 interpolated the bands from 144 irreducible k-points. The sums over the Fermi surface are at 300 K, without spin–orbit coupling. The plasma frequency is Drude's, unscreened. All electrons are taken to have one mean free path λ, which isn't calculated. Correlations that make electrons heavier are left out."], "structure": {"cell": {"a": 4.865, "c": 23.79}, "sites": [["Sc", "6c", 0, 0, 0.1292], ["Sc", "6c", 0, 0, 0.3797], ["Ag", "6c", 0, 0, 0.2544], ["In", "3a", 0, 0, 0], ["Ga", "3b", 0, 0, 0.5]], "relaxed_in": "r²SCAN", "starting_structure": "a calculated one from the Alexandria database"}, "values": {"plasma_frequency_eV": 3.12, "rms_fermi_velocity_1e5_m_per_s": 3.64, "resistivity_times_mean_free_path_1e-16_ohm_m2": 19.1, "lowest_plasma_frequency_eV": 3.1, "highest_plasma_frequency_eV": 3.15, "resistivity_times_mean_free_path_along_best_axis_1e-16_ohm_m2": 18.9, "resistivity_times_mean_free_path_along_worst_axis_1e-16_ohm_m2": 19.2}, "ground_state": {"method": "r²SCAN", "program": "dft", "energy_above_hull_meV_per_atom": 7, "magnetic_order": "none"}, "notes_on_the_results": {"notes": ["The plasma frequency is 3.10 eV in the ab plane and 3.15 along c, with a root mean square of 3.12. On their own k-mesh, these sums have 0.57 states per eV and atom at the Fermi level.", "The resistivity times λ is 19.2 × 10⁻¹⁶ Ω m² in the ab plane and 18.9 along c, with a harmonic mean of 19.1."]}, "run_times": {"this_property": ["r²SCAN single point with band energies, 2 runs (8 atoms, 256 k-points): 15 s (bands at 58 k-points) and 19 s (bands at 144 k-points) on 4 vCPUs (AMD EPYC).", "r²SCAN single point with band energies (8 atoms, 256 k-points, bands at 320 k-points): 10 s on 16 vCPUs (AMD EPYC).", "BoltzTraP2, band interpolation and Boltzmann transport, 2 runs (8 atoms, 5 bands): 4 s (58 irreducible k-points) and 4 s (144 irreducible k-points) on 4 vCPUs (AMD EPYC).", "Together these used 5.5 vCPU-minutes."]}}